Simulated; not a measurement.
{"formula": "Mg2Pb", "space_group": "Fm-3m", "property": "the elastic constants, and the bulk, shear and Young's moduli", "method": {"name": "small strains, starting from the crystal as relaxed in AM05", "program": "VASP 6.6.1", "run_in": "AM05", "as_run": ["VASP strained the relaxed crystal, in AM05."], "in_general": "The cell is strained slightly along each independent direction, its atoms are relaxed, and the elastic constants are read from the stresses, in the ground state's own method and magnetic order. The moduli are Hill's means for a dense polycrystal at 0 K. They say how a perfect crystal gives at first, and nothing of when it yields or breaks. Our DFT code, VASP or ABINIT gives the forces and stresses, and our own scripts fit the constants to them. Outside our DFT code they also relax the atoms, and they correct VASP's stress for its cutoff."}, "notes": ["VASP strained the relaxed crystal, in AM05."], "structure": {"cell": {"a": 6.85}, "sites": [["Mg", "8c", 0.25, 0.25, 0.25], ["Pb", "4a", 0, 0, 0]], "relaxed_in": "AM05", "starting_structure": "a measured one from the Crystallography Open Database"}, "values": {"bulk_modulus_in_GPa": 38, "shear_modulus_in_GPa": 25, "Young's_modulus_in_GPa": 61}, "notes_on_the_results": {"notes": ["Elastic constants in GPa (atoms relaxed under strains of about 2%): C₁₁ = 65.2, C₁₂ = 23.9, C₄₄ = 28.0.", "A polycrystal, by Hill's mean: bulk modulus 37.7 GPa, shear modulus 24.8 GPa, Young's modulus 61.0 GPa, Poisson's ratio 0.23."]}, "run_times": {"this_calculation": ["The learned potential PET-OMat, finite-difference Hessian to precondition DFT's relaxation, 2 runs (3 atoms): 7 to 8 s each on 4 vCPUs (AMD EPYC).", "VASP, AM05 relaxation in a fixed cell for the elastic constants, 2 runs (3 atoms, 15×15×15 k-mesh, 3 steps): 2.7 to 4.6 min each on 16 vCPUs.", "Together these used 2.0 vCPU-hours."]}}